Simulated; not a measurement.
{"formula": "BaCuSi2P3", "space_group": "P2_1/m", "property": "point defect", "of": {"defect": "C on P's site", "site": ["P", "2e", 0.9147, 0.25, 0.3685]}, "method": {"name": "r²SCAN supercell at one k-point, searched from several starting structures in PBEsol, corrected for its size, and set against HSE06's band edges", "program": "VASP 6.6.1, with our DFT code for the band edges and the permittivity, and pydefect 0.10.1 for the correction", "known_error": "Twenty-four acceptors' levels were 0.26 eV from measured ones on average, and mostly too deep; formation energies were 0.5 eV off for Schottky and Frenkel pairs, nearly all in halides, and a like calculation of neutral oxygen vacancies was 0.8 eV off."}, "notes": ["Charges from +1 to −1 were calculated, in a supercell of 56 atoms whose images lie 9.5 Å apart. There, at one mean-value k-point, away from Γ, VASP relaxed nine defect structures with PBEsol, and then, with r²SCAN, the best at each charge that the defect held. A relaxation stops, often at its first step in the second functional, once it is predicted to gain under 4 meV more in the first or 8 meV in the second, and that gain is counted. One that runs out of steps may have up to 50 meV left. The size correction (after Kumagai and Oba) uses a static permittivity of 13.0 to 17.2 by axis. Of two sites it is on the one that is lowest at a charge of −1, by 0.39 eV in PBEsol. Its other charges were started only there, and on another site its levels may differ.", "Only the nearest neighbours are listed, so longer bonds may be left out."], "caution": "Some of these results are doubtful; see the notes after them.", "values": {"host_band_gap_eV": 1.14, "stable_charges": [0, -1], "transition_levels": [{"charges": "0/-1", "above_valence_band_eV": 0.03, "below_conduction_band_eV": 1.1, "kind": "shallow acceptor"}], "formation_energy_with_fermi_level_at_valence_band_top_eV": {"0": 2.92, "-1": 2.95}, "formation_energy_with_fermi_level_in_mid_gap_eV": 2.38, "growth_for_these_energies": {"favours_the_defect": "most", "chemical_potentials_from_elements_at_0_K_eV": {"C": -0.57, "P": -0.5}, "in_equilibrium_with": ["the phases into which the crystal would decompose, in its place", "solid Cu₄Si from our own calculations", "solid BaSiP₂ from Alexandria", "solid CuSi₂P₃ from Alexandria", "solid SiC from the Materials Project", "solid Ba₃Si₄P₆ from the Materials Project"]}}, "structure": {"cell": {"a": 4.56, "b": 10.198, "c": 6.97, "beta": 109.24}, "sites": [["Ba", "2e", 0.2207, 0.25, 0.0088], ["Cu", "2e", 0.4138, 0.25, 0.5973], ["Si", "4f", 0.231, 0.559, 0.5274], ["P", "2e", 0.9147, 0.25, 0.3685], ["P", "4f", 0.3785, 0.5539, 0.2467]], "relaxed_in": "r²SCAN", "starting_structure": "a calculated one from the Open Quantum Materials Database"}, "ground_state": {"method": "r²SCAN", "program": "our DFT code", "energy_above_hull_meV_per_atom": 8, "magnetic_order": "none"}, "notes_on_the_results": {"notes": ["Aligned by the mean electrostatic potential, HSE06's valence-band top lies 0.28 eV below r²SCAN's, and its conduction-band bottom 0.07 eV above r²SCAN's, whose gap is 0.78 eV with the supercell's settings. Unless it is said below, a deep level stays put while those edges move, so its depth changes by that edge's shift.", "The level (0/−1) is shallow: no deeper state of its hole was found by a search that began in PBEsol, and a hydrogen-like model with a calculated band mass of 0.57 free-electron masses binds it by roughly 0.033 eV.", "At a charge of −1, it has 2 Si at 1.84 Å and 1 Cu at 2.02 Å, where P had 2 Si at 2.25 Å and 1 Cu at 2.31 Å, and lies 0.3 Å off the site.", "These energies put the crystal 9 meV per atom above its competing phases of other formulas, which is within the functional's error, so it is taken as level with them, which narrows the chemical potentials' range or fixes them.", "With the Fermi level at the valence-band top, the formation energy is 3.25 eV at a charge of +1. By these runs that charge is never stable, and in a larger cell the defect may not keep it.", "The remaining notes are on the crystal's structure and ground state.", "At its size, the gap in r²SCAN is typically 20 to 40% too narrow, by our tests, and can be under half the real one."]}, "run_times": {"this_property": ["Our DFT code, r²SCAN single point (14 atoms, 40 k-points): 11 s on 4 vCPUs (AMD EPYC).", "Our DFT code, HSE06 single point with band energies (14 atoms, 48 k-points, bands at 2 k-points): 2.7 min on 16 vCPUs (AMD EPYC).", "Our DFT code, r²SCAN single point with band energies (14 atoms, 81 k-points, bands at 4 k-points): 10 s on 4 vCPUs (AMD EPYC).", "Our DFT code, r²SCAN DFPT Γ-point phonons, permittivity and Born charges with their ground state (14 atoms, 90 k-points, further k-points of its own for the field's response): 2.5 min on 16 vCPUs (AMD EPYC).", "pydefect, finite-size charge corrections, 10 runs: 2 to 3 s each on 4 vCPUs (AMD EPYC), summing to 22 s.", "Its runs, timed or not, include those on the perfect crystal, and any on an element, but not those behind its hull of competing phases."]}}